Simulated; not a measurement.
{"formula": "CaAg4P2", "space_group": "R-3m", "property": "relaxed structure and formation energy", "method": {"name": "r²SCAN", "program": "dft", "known_error": "On compounds other than oxides and halides in our tests, it missed measured formation enthalpies by 0.06 eV per atom and volumes by 1.6% on average. Its competing phases and elements may have used any of our builds. Put on one zero, their energies agreed within 0.13 meV per atom in nine of ten, but about one magnetic run in fifty ended in another state."}, "notes": ["The hull is built from a list of measured and predicted phases of these elements, in the same method. Most of those were relaxed by a learned potential and then loosely by DFT, which in a few left the potential's cell as it was.", "In our tests the cohesive energies of 22 transition metals missed by 0.4 eV per atom on average, and a compound carries its elements' errors in proportion.", "The states at the Fermi level are averaged over about 0.1 eV.", "A label such as Ag1 counts that element's sites, in the structure's order.", "The formation energy is relative to fcc Ca, fcc Ag and black P (measured enthalpies usually start from red P or else from white P, which lies higher)."], "caution": "Some of these results are doubtful; see the notes after them.", "structure": {"cell": {"a": 4.437, "c": 23.173}, "sites": [["Ca", "3a", 0, 0, 0], ["Ag", "6c", 0, 0, 0.1457], ["Ag", "6c", 0, 0, 0.4227], ["P", "6c", 0, 0, 0.2591]], "relaxed_in": "r²SCAN", "before_relaxation": {"source": "a guess, made by putting other elements into a structure that a learned potential had relaxed, and scaling its cell", "space_group": "R-3m", "cell": {"a": 4.218, "c": 25.14}, "sites": [["Ca", "3a", 0, 0, 0], ["Ag", "6c", 0, 0, 0.145], ["Ag", "6c", 0, 0, 0.4389], ["P", "6c", 0, 0, 0.2411]]}}, "values": {"formation_energy_eV_per_atom": -0.312, "energy_above_hull_meV_per_atom": 98, "cohesive_energy_eV_per_atom": 3.22, "band_gap_eV": 0.0, "states_at_fermi_level_per_eV_per_atom": 0.07, "unenhanced_sommerfeld_coefficient_mJ_per_K2_per_mol_of_atoms": 0.18, "density_g_per_cm3": 6.73, "volume_Å3_per_atom": 18.81, "magnetic_order": "none", "dimensions_of_bonding": 3, "is_polar": false, "nearest_neighbours_Å": {"Ag–P": 2.59, "Ca–P": 3.09}, "neighbours": {"Ca": "6 P at 3.09 Å and 8 Ag (6 at 3.29 and 2 at 3.38 Å) [CaP₆ octahedron]", "Ag1": "4 P (1 at 2.63 and 3 at 3.05 Å), 6 Ag (3 at 2.74 and 3 at 2.87 Å) and 1 Ca at 3.38 Å [AgP₄ tetrahedron, uneven bonds, angles 93 to 123°]", "Ag2": "3 P at 2.59 Å, 3 Ag at 2.87 Å and 3 Ca at 3.29 Å", "P": "7 Ag (3 at 2.59, 1 at 2.63 and 3 at 3.05 Å) and 3 Ca at 3.09 Å"}, "lowest_mixture_of_other_formulas": [{"formula": "Ag", "share_of_atoms": 0.571}, {"formula": "Ca5P8", "space_group": "C2/m", "share_of_atoms": 0.265, "formation_energy_eV_per_atom": -1.081, "structure_is_from": "the Materials Project"}, {"formula": "CaP3", "space_group": "P-1", "share_of_atoms": 0.163, "formation_energy_eV_per_atom": -0.753, "structure_is_from": "the Materials Project"}], "energy_above_that_mixture_meV_per_atom": 98}, "notes_on_the_results": {"notes": ["DFT reaches this structure both by itself and after a learned potential has taken the relaxation's first steps. No distortion of lower symmetry was looked for, except any that an order of spins or orbitals brings, so the crystal may be unstable against one.", "The crystal's relaxation moved far from the starting structure.", "Through its 6 P, Ca shares faces with 2 Ag, edges with 6 Ca and 6 Ag, and corners with 24 Ag. Through its 4 P, Ag1 shares a face with 1 Ca, edges with 6 Ag, and corners with 9 Ca and 12 Ag (Ag–P–Ag 82 to 139°). Through its 3 P, Ag2 shares edges with 3 Ca and 3 Ag, and corners with 3 Ca and 12 Ag (Ag–P–Ag 82 to 139°).", "Another structure of this formula, one built by analogy with a form of CaCu₄P₂, in space group P4_2/mnm, lies 30 meV per atom below the crystal. That structure has a formation energy of −0.341 eV per atom and 18.6 Å³ per atom, and is listed with 14 atoms in its primitive cell. On its own mesh of k-points, that structure's gap is zero in r²SCAN.", "No lower state came from starting with parallel spins.", "It has no gap, as the valence and conduction bands overlap, by at least 0.31 eV."]}, "run_times": {"relaxation_and_ground_state": ["The learned potential PET-MAD, first guess at the structure, which DFT may not use (7 atoms): 17 s on 4 vCPUs (AMD EPYC).", "r²SCAN single point, 6 runs (7 atoms): from 6 s (256 k-points, light settings) to 10 s (256 k-points, spin-polarised, light settings) on 4 vCPUs (AMD EPYC), summing to 49 s.", "r²SCAN relaxation, 3 runs (7 atoms): from 7 s (108 k-points, 2 steps) to 25 s (338 k-points, 5 steps) on 4 vCPUs, summing to 47 s.", "r²SCAN single point with band energies, 3 runs (7 atoms, 392 k-points): from 8 s (bands at 15 k-points) to 18 s (bands at 17 k-points) on 4 vCPUs, summing to 39 s.", "r²SCAN single point with band energies (7 atoms, 392 k-points, bands at 610 k-points): 11 s on 16 vCPUs (AMD EPYC).", "Together these used 13 vCPU-minutes."]}}